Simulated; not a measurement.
{"formula": "Hf3Te2", "space_group": "I4/mmm", "property": "vacancy", "of": {"defect": "Hf vacancy", "site": ["Hf", "4e", 0, 0, 0.4064], "charge": 0}, "method": {"name": "r²SCAN+rVV10 supercell, relaxed in a fixed cell", "program": "dft", "known_error": "In 25 pure metals the vacancy's energy was 0.3 eV from the measured one on average and up to 1.1 eV off; no alloy or metallic compound was checked, and of magnetic compounds only two oxides, whose O vacancies were 0.3 and 0.9 eV too high."}, "notes": ["It is in a supercell of 50 atoms that repeats every 10.8 Å.", "Its cell was run without spin, so no moment was looked for.", "In the compound the chemical potential of Hf is at most its element's, and wherever it is lower, the vacancy costs less by as much.", "An element's sites are numbered in the order in which the structure lists them.", "The values leave out spin–orbit coupling."], "values": {"formation_energy_with_its_atom_put_in_its_element_eV": 2.46, "the_same_with_no_atom_moved_eV": 2.77, "element_as": "hcp Hf (space group P6_3/mmc)", "change_of_net_moment_muB": null}, "structure": {"cell": {"a": 3.683, "c": 18.253}, "sites": [["Hf", "2a", 0, 0, 0], ["Hf", "4e", 0, 0, 0.4064], ["Te", "4e", 0, 0, 0.1657]], "relaxed_in": "r²SCAN+rVV10", "starting_structure": "a calculated one from the Materials Project"}, "ground_state": {"method": "r²SCAN+rVV10", "program": "dft", "energy_above_hull_meV_per_atom": 0, "magnetic_order": "none"}, "notes_on_the_results": {"notes": ["Of the sites that DFT relaxed, the cheapest is Hf2.", "Relaxing moves the nearest atoms: 4 Te by 0.08 Å inwards on average; 5 Hf by between 0.11 Å inwards and 0.27 Å outwards.", "A learned potential (PET-OMat) gave DFT its first guesses, and found no other low minimum by pushing the atoms around this vacancy. Also relaxed: Hf1, 0.32 eV higher (its largest move is Hf's 0.18 Å). That comparison is only on the relaxation's coarser k-points."]}, "run_times": {"this_property": ["The learned potential PET-OMat, relaxations of a supercell with a vacancy (49 atoms, 2 defect positions): 46 s on 16 vCPUs (AMD EPYC).", "r²SCAN+rVV10 relaxation in a fixed cell, 3 runs (18 k-points): from 1.9 min (49 atoms, 5 steps) to 3.8 min (50 atoms, 4 steps) on 16 vCPUs (AMD EPYC), summing to 8.0 min.", "r²SCAN+rVV10 single point, 2 runs (5 atoms): 16 s (180 k-points) and 72 s (1,200 k-points) on 4 vCPUs (AMD EPYC).", "r²SCAN+rVV10 single point, 3 runs (49 atoms): from 66 s (18 k-points) to 9.4 min (120 k-points) on 16 vCPUs (AMD EPYC), summing to 13 min.", "Together these used 5.8 vCPU-hours.", "Its runs, timed or not, include those on the perfect crystal, but not any shared ones behind its element's energy."]}}